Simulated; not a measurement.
{"material": "amorphous In₇₃Hf₂₇ oxide", "family": "amorphous oxide semiconductors", "design": {"base": "In", "second": "Hf", "second_percent": 27, "third": null, "third_percent": 0, "fourth": null, "fourth_percent": 0}, "nominal_atomic_percent": {"Hf": 10.25, "In": 27.7, "O": 62.05}, "method": "One cell of this glass, which learned potentials quenched from the melt and DFT then relaxed. One cell's values scatter about the glass's. Springs kept the hot anions from pairing. So fast a quench leaves more disorder than a real glass has, and the composition may really crystallise or unmix. VASP then calculated the cells in r²SCAN+rVV10 at one k-point, without spin. A cell counts as relaxed if no force is over 0.15 eV/Å. A learned potential proposes how the ions follow a strain or a field, and directions in which it slides are pinned. That can leave one cell's modulus a fifth too high. The moduli are Voigt's averages, an upper bound. Neighbours are counted within 1.32 times the cation's usual distance to its three nearest anions, and their means are over the cations. The mean bond length averages each kind of bond's median. The formation energy is from the elements' crystals and molecules, whose runs had their own cutoff and k-meshes, with no correction. The electrons' responses are plain r²SCAN's. The spectrum is of independent electrons on a finer mesh, with the empty bands raised by HSE06's shift. Tauc's line is fitted where α is 30,000 to 200,000 per cm, and no gap is given where it ends well below the cells' lowest transitions. The index is at 633 nm, from ε∞ in a finite field, with that spectrum's dispersion.", "check_against_measurements": {"summary": "Against measurements on dense films and bulk glasses of oxides and oxynitrides, this method's mean error, and its root-mean-square error in a change, were: density 1% low and 5% (45 cases); Young's modulus 18% low and 21% (29 cases); index 1% high and 3% (34 cases); dielectric constant κ 3% low and 37% (76 cases); Tauc gap 13% low and 23% (31 cases, and 1 with no value). Over amorphous materials of all sorts, they were 1% high and 2% for 50 bond lengths, and 1% high and 13% for 53 coordination numbers. No formation energy or thermal conductivity was compared.", "properties": {"density": {"bar": "met", "least_change_taken_as_resolved": "12%"}, "Young's modulus": {"bar": "missed, with an error in a change of 21% (23% among films), against a bar of 11% and 64% for predicting no change", "least_change_taken_as_resolved": "26%"}, "refractive index": {"bar": "missed, with an error in a change of 4.1% among films, against a bar of 3.5% and 19% for predicting no change", "least_change_taken_as_resolved": "7%"}, "dielectric constant κ": {"bar": "missed, with an error in a change of 37% (45% among films), against a bar of 15% and 90% for predicting no change", "least_change_taken_as_resolved": "57%"}, "mean bond length": {"bar": "missed, with an error in a change of 2.7% among films, against a bar of 2% and 22% for predicting no change", "least_change_taken_as_resolved": "4%"}, "mean coordination number": {"bar": "missed, with an error in a change of 13% (15% among films), against a bar of 10% and 69% for predicting no change", "least_change_taken_as_resolved": "17%"}}}, "atoms_in_the_cell": {"Hf": 10, "In": 28, "O": 62}, "density_g_per_cm3": 7.636, "youngs_modulus_gpa": 131.859, "mean_coordination": 5.868, "mean_bond_length_angstrom": 2.153, "formation_energy_ev_per_atom": -2.357, "bulk_modulus_gpa": 130.59, "shear_modulus_gpa": 49.507, "failures": [], "structure_from_the_learned_potential": {"cubic_cell_side_angstrom": 10.933, "positions_angstrom": {"Hf": [[9.491, 1.63, 6.445], [1.024, 5.231, 7.68], [10.399, 10.501, 0.52], [5.697, 0.165, 1.205], [4.055, 10.909, 7.355], [1.957, 8.431, 8.654], [4.745, 5.661, 8.099], [2.545, 7.104, 5.317], [8.385, 9.664, 5.604], [6.188, 1.161, 4.371]], "In": [[10.256, 7.371, 10.535], [5.643, 8.18, 5.662], [2.529, 10.896, 0.412], [3.594, 3.611, 5.483], [7.687, 8.133, 2.447], [7.947, 6.738, 8.386], [6.835, 3.604, 6.498], [3.757, 2.914, 1.921], [2.777, 5.732, 10.485], [9.71, 9.819, 8.441], [9.459, 3.917, 9.007], [0.006, 8.173, 2.766], [1.461, 5.058, 2.946], [0.662, 9.991, 5.774], [7.27, 0.766, 9.194], [5.065, 8.661, 9.652], [4.37, 7.912, 2.523], [6.502, 4.994, 3.492], [5.882, 5.698, 0.39], [9.556, 4.09, 4.169], [9.449, 6.782, 5.67], [4.407, 2.586, 9.275], [9.262, 5.001, 1.226], [3.398, 10.678, 3.793], [0.996, 1.887, 8.515], [0.707, 2.897, 0.523], [0.607, 1.65, 3.354], [8.311, 2.009, 1.455]], "O": [[0.38, 9.21, 9.759], [10.703, 5.849, 4.245], [3.213, 9.832, 9.613], [4.202, 7.008, 0.652], [3.788, 9.977, 1.826], [10.752, 3.206, 7.298], [4.706, 1.24, 2.908], [3.581, 7.248, 8.976], [6.087, 9.163, 1.882], [1.016, 9.655, 1.524], [9.055, 8.281, 4.024], [0.674, 3.8, 9.534], [8.196, 2.582, 7.996], [6.03, 7.082, 3.75], [9.419, 8.801, 1.26], [1.427, 7.18, 7.062], [0.829, 0.957, 10.424], [6.593, 10.103, 4.848], [7.729, 1.999, 5.397], [10.9, 0.424, 7.439], [1.124, 8.39, 4.483], [7.988, 5.067, 5.134], [2.939, 1.596, 8.114], [5.503, 1.16, 8.23], [4.453, 0.687, 5.523], [7.62, 7.825, 6.436], [7.147, 0.72, 2.638], [2.835, 6.494, 3.402], [1.056, 6.612, 9.552], [8.225, 10.854, 7.281], [9.491, 3.162, 0.122], [4.114, 1.507, 0.206], [4.753, 3.703, 7.211], [7.531, 6.197, 1.629], [10.065, 8.722, 6.605], [9.755, 0.034, 5.044], [10.492, 2.489, 4.892], [4.791, 4.506, 9.977], [8.938, 5.632, 10.129], [1.955, 1.625, 1.77], [4.346, 6.594, 6.29], [6.771, 1.688, 0.145], [6.091, 6.849, 9.494], [10.069, 0.945, 1.916], [3.869, 8.722, 4.533], [2.305, 4.343, 1.011], [9.088, 0.182, 10.041], [2.817, 4.846, 8.47], [2.058, 5.059, 5.874], [8.14, 3.763, 2.629], [10.877, 3.718, 2.398], [5.253, 4.399, 1.932], [5.184, 9.264, 7.501], [6.732, 5.23, 7.714], [1.68, 0.409, 4.578], [2.334, 9.699, 7.066], [6.127, 10.223, 10.35], [2.587, 3.349, 3.722], [5.598, 3.35, 4.665], [8.757, 8.277, 9.399], [9.839, 5.771, 7.531], [10.873, 6.445, 1.468]]}}, "structure_relaxed_by_dft": {"cubic_cell_side_angstrom": 10.922, "positions_angstrom": {"Hf": [[9.489, 1.635, 6.443], [1.021, 5.209, 7.671], [10.383, 10.484, 0.522], [5.683, 0.168, 1.196], [4.052, 10.893, 7.363], [1.956, 8.418, 8.641], [4.738, 5.659, 8.094], [2.544, 7.102, 5.318], [8.38, 9.647, 5.599], [6.177, 1.164, 4.368]], "In": [[10.251, 7.366, 10.527], [5.646, 8.177, 5.652], [2.521, 10.879, 0.399], [3.585, 3.583, 5.484], [7.677, 8.142, 2.449], [7.938, 6.729, 8.386], [6.831, 3.6, 6.495], [3.748, 2.907, 1.924], [2.765, 5.713, 10.483], [9.706, 9.808, 8.433], [9.442, 3.921, 9.003], [0.005, 8.152, 2.772], [1.461, 5.053, 2.938], [0.667, 9.986, 5.768], [7.27, 0.77, 9.175], [5.067, 8.655, 9.642], [4.356, 7.907, 2.52], [6.484, 4.993, 3.497], [5.876, 5.695, 0.394], [9.54, 4.1, 4.166], [9.446, 6.78, 5.675], [4.42, 2.585, 9.273], [9.249, 5.001, 1.23], [3.387, 10.669, 3.79], [1.005, 1.881, 8.511], [0.695, 2.884, 0.525], [0.597, 1.647, 3.358], [8.299, 2.014, 1.449]], "O": [[0.389, 9.204, 9.748], [10.695, 5.863, 4.234], [3.218, 9.841, 9.566], [4.186, 6.996, 0.654], [3.783, 9.974, 1.813], [10.748, 3.199, 7.287], [4.695, 1.238, 2.909], [3.578, 7.241, 8.961], [6.068, 9.16, 1.876], [1.019, 9.625, 1.516], [9.054, 8.282, 4.021], [0.673, 3.807, 9.525], [8.202, 2.572, 7.984], [6.025, 7.079, 3.747], [9.406, 8.786, 1.258], [1.427, 7.164, 7.057], [0.82, 0.952, 10.411], [6.591, 10.093, 4.828], [7.719, 1.995, 5.398], [10.89, 0.422, 7.438], [1.128, 8.382, 4.48], [7.975, 5.073, 5.14], [2.945, 1.606, 8.093], [5.506, 1.167, 8.207], [4.447, 0.691, 5.521], [7.619, 7.817, 6.435], [7.13, 0.727, 2.625], [2.839, 6.481, 3.404], [1.056, 6.607, 9.541], [8.217, 10.843, 7.272], [9.48, 3.162, 0.118], [4.102, 1.498, 0.2], [4.751, 3.711, 7.202], [7.524, 6.203, 1.629], [10.067, 8.71, 6.601], [9.756, 0.034, 5.035], [10.463, 2.49, 4.884], [4.787, 4.507, 9.973], [8.927, 5.636, 10.128], [1.944, 1.611, 1.773], [4.345, 6.596, 6.287], [6.755, 1.706, 0.129], [6.08, 6.838, 9.479], [10.054, 0.942, 1.916], [3.862, 8.715, 4.531], [2.296, 4.322, 1.012], [9.076, 0.173, 10.04], [2.818, 4.832, 8.466], [2.053, 5.047, 5.863], [8.123, 3.769, 2.631], [10.861, 3.709, 2.405], [5.253, 4.385, 1.928], [5.198, 9.261, 7.497], [6.73, 5.21, 7.728], [1.68, 0.429, 4.589], [2.349, 9.667, 7.04], [6.129, 10.22, 10.334], [2.583, 3.346, 3.719], [5.59, 3.342, 4.656], [8.752, 8.27, 9.388], [9.841, 5.757, 7.534], [10.878, 6.431, 1.466]]}}, "run_times": ["melt and quench on the learned potential PET-MAD-S 1.6 (with VASP's single points, to correct its pressure), 6 runs (100 to 103 atoms): 2,519 to 6,101 s each on 16 vCPUs (AMD EPYC, Intel Xeon).", "r²SCAN+rVV10 relaxation in VASP, 6 runs (100 to 103 atoms): 439 to 5,132 s each on 16 vCPUs (AMD EPYC, Intel Xeon).", "r²SCAN response to a field in VASP, 4 runs (100 to 103 atoms): 1,345 to 2,693 s each on 16 vCPUs (AMD EPYC, Intel Xeon).", "r²SCAN+rVV10 force constants in VASP, 4 runs (100 to 103 atoms): 858 to 1,446 s each on 16 vCPUs (AMD EPYC, Intel Xeon).", "r²SCAN+rVV10 elastic constants in VASP, 6 runs (100 to 103 atoms): 1,173 to 2,967 s each on 16 vCPUs (AMD EPYC, Intel Xeon).", "HSE06 levels in VASP, 4 runs (100 to 103 atoms): 217 to 329 s each on 16 vCPUs (AMD EPYC, Intel Xeon).", "r²SCAN optical spectrum in VASP, 4 runs (100 to 103 atoms): 1,024 to 2,541 s each on 16 vCPUs (AMD EPYC, Intel Xeon)."]}